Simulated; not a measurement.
{"material": "Al0.67Sc0.33N with Ga on 16.7% of the cation sites, as a (0001) film at +1% biaxial strain", "series": ["Al0.67Sc0.33N with 8 X on cation sites, in a cell of 48 formula units, as a film at +1% strain: the element X changes", "Al0.67Sc0.33N with n Ga on cation sites, in a cell of 48 formula units, as a film at +1% strain: the number n changes", "Al0.67Sc0.33N with 8 Ga on cation sites, in a cell of 48 formula units, as a film: the strain changes"], "method": "Plane-wave PAW DFT in our DFT code, with static nuclei, in a neutral periodic cell of 48 formula units, Al24Sc16Ga8N48. Structures were searched with the learned potential PET-MAD, which also proposed the steps, and relaxed on r²SCAN+rVV10's forces at the k-point (¼, ¼, ¼). Values in r²SCAN, PBEsol and LDA are each relaxed again in that functional, on its own lattice, and HSE06's are single points on the r²SCAN+rVV10 structures. Energies, gaps and charges are taken on four k-points that include Γ, after a search for lower electronic states, which also tries spin in the main method, and in the others if the gap is narrow. A gap is between the last filled and the first empty level there, a defect's included. The smooth cutoff is centred at 570 eV, or 510 eV in HSE06. The film is a bulk cell with no surfaces, whose plane is held at this strain from the same composition's stress-free wurtzite phase (positive is tensile). Its height is free. The cations are in one fixed quasi-random arrangement. Coordinations are Hoppe's effective ones, with their weighted bond lengths. The layered structure is the wurtzite's own cell, relaxed with each column's mean buckling held at zero, so it needn't be a minimum. Two cells' levels are lined up by the mean electrostatic potential at their N atoms. There is no vibrational, surface or interface energy.", "known_errors": ["The checks against measurements give mean differences, for r²SCAN+rVV10 unless another method is named. Our marks were set beforehand. A value's is in brackets, and changes between compositions or stresses have to be within 50% of their size, with 80% going the right way.", "The lattice constant a, against AlScN and GaScN films: 0.8% off on 13 values (mark 1%); the changes are 31% off; 9 of 9 go the right way. This met our marks.", "The ratio c/a, against AlScN, AlBN, GaScN and ZnMgO films: 0.9% off on 20 values (mark 1.5%); the changes are 33% off; 12 of 12 go the right way. This met our marks.", "The HSE06 gap, against AlScN, AlBN, AlYN and ZnMgO films: 12% off on 13 values (mark 10%); the changes are 39% off; 7 of 8 go the right way. This missed our marks.", "The dopant's share past which rock salt is lower than wurtzite, against where it first appears in films: 33% off on 4 values (mark 25%). This missed our marks. It's 49% against 35 to 40% in AlScN, 37% against 58% in ZnMgO, and 19% against 30% in AlCrN.", "Other dopants weren't checked, nor the effects of vacancies or strain.", "VASP's r²SCAN+rVV10 differs by 1% on 7 energies (of 339 meV per formula unit on average).", "In undoped crystals, on 33 energies (of 350 meV per formula unit on average), the differences from the RPA are 3% for r²SCAN+rVV10, 5% for r²SCAN, 9% for PBEsol, 6% for LDA and 4% for HSE06.", "A doped cell's stress-free phases are searched twice, the second time harder. So a lower form may remain.", "Another quasi-random arrangement of the dopants changed 36 energies between phases by 5% on average, and 27 meV per formula unit at most."], "energy_over_the_wurtzite_phase_meV_per_formula_unit": {"layered hexagonal (held flat)": {"r²SCAN+rVV10": 206.2, "r²SCAN": 217.1, "PBEsol": 172.3, "LDA": 166.6, "HSE06": 208.4, "methods_agree_on_the_sign": "yes"}}, "lowest_of_these": {"r²SCAN+rVV10": "wurtzite", "r²SCAN": "wurtzite", "PBEsol": "wurtzite", "LDA": "wurtzite", "HSE06": "wurtzite"}, "changes": {"from": "Al0.67Sc0.33N with Ga on 16.7% of the cation sites, as a (0001) film at 0% biaxial strain", "the layered hexagonal (held flat) phase's energy over the wurtzite phase's, in meV per formula unit": {"r²SCAN+rVV10": -60.3, "r²SCAN": -59.7, "PBEsol": -58.2, "LDA": -59.9, "HSE06": -59.7, "methods_agree_on_the_sign": "yes"}, "the wurtzite phase's gap, in eV": {"r²SCAN+rVV10": -0.23, "r²SCAN": -0.22, "PBEsol": -0.24, "LDA": -0.26, "HSE06": -0.25, "methods_agree_on_the_sign": "yes"}, "the wurtzite phase's last filled and first empty levels, in eV": {"HSE06": [0.16, -0.08]}}, "phases": {"wurtzite": {"search": "PET-MAD relaxed 17 starts, of which 17 kept this phase, and r²SCAN+rVV10 refined 1.", "r²SCAN+rVV10": {"a_A": 3.302, "c_A": 4.986, "c_over_a": 1.51, "mean_u": 0.3982, "least_and_most_buckling_of_a_column_A": [0.32, 0.62], "volume_per_cation_site_A3": 23.54, "by_element": {"Al": {"coordination": 4.0, "bond_A": 1.912, "bader_charge_e": 2.49}, "Sc": {"coordination": 4.0, "bond_A": 2.085, "bader_charge_e": 1.89}, "Ga": {"coordination": 4.0, "bond_A": 1.971, "bader_charge_e": 1.63}, "N": {"coordination": 3.8, "bond_A": 1.963, "bader_charge_e": -2.15}}, "mean_stress_in_the_plane_GPa": 2.8}, "r²SCAN": {"a_A": 3.305, "c_A": 5.005}, "PBEsol": {"a_A": 3.306, "c_A": 4.97}, "LDA": {"a_A": 3.282, "c_A": 4.912}, "gap_eV": {"r²SCAN+rVV10": 3.47, "r²SCAN": 3.52, "PBEsol": 2.99, "LDA": 2.93, "HSE06": 4.33}}, "layered hexagonal (held flat)": {"r²SCAN+rVV10": {"a_A": 3.302, "c_A": 4.521, "c_over_a": 1.369, "mean_u": 0.5, "least_and_most_buckling_of_a_column_A": [0.0, 0.0], "volume_per_cation_site_A3": 21.35, "by_element": {"Al": {"coordination": 3.6, "bond_A": 1.879, "bader_charge_e": 2.51}, "Sc": {"coordination": 4.5, "bond_A": 2.064, "bader_charge_e": 1.86}, "Ga": {"coordination": 3.5, "bond_A": 1.912, "bader_charge_e": 1.69}, "N": {"coordination": 3.7, "bond_A": 1.936, "bader_charge_e": -2.16}}, "mean_stress_in_the_plane_GPa": -18.4}, "r²SCAN": {"a_A": 3.305, "c_A": 4.54}, "PBEsol": {"a_A": 3.306, "c_A": 4.503}, "LDA": {"a_A": 3.282, "c_A": 4.451}, "gap_eV": {"r²SCAN+rVV10": 1.92, "r²SCAN": 1.94, "PBEsol": 1.51, "LDA": 1.45, "HSE06": 2.71}, "last_filled_and_first_empty_levels'_shifts_from_the_wurtzite_phase_eV": {"HSE06": [1.18, -0.44]}}}, "r²SCAN+rVV10_structure_of_the_wurtzite_phase": {"cell_A": [[9.907, 0.0, 0.0], [0.0, 11.44, 0.0], [0.0, 0.0, 9.971]], "fractional_positions": {"Al": "0.9994 0.0099 0.0020; 0.1661 0.2425 0.0030; 0.9975 0.1597 0.2516; 0.9943 0.0071 0.5043; 0.9941 0.1681 0.7544; 0.1573 0.9260 0.2563; 0.9905 0.4948 0.5097; 0.9968 0.6705 0.7465; 0.1595 0.9214 0.7507; 0.3333 0.1676 0.2612; 0.5057 0.4065 0.2621; 0.5109 0.2483 0.5014; 0.3403 0.4962 0.0108; 0.5003 0.7480 0.0013; 0.5094 0.9198 0.2572; 0.5122 0.7500 0.5046; 0.5040 0.9125 0.7484; 0.8334 0.2437 0.0024; 0.6694 0.1610 0.2568; 0.8323 0.2486 0.5036; 0.6739 0.1643 0.7497; 0.8367 0.9227 0.2556; 0.6762 0.5004 0.5030; 0.8398 0.9237 0.7498", "Sc": "0.1609 0.4103 0.2364; 0.9977 0.4975 0.9821; 0.1612 0.7559 0.9991; 0.1580 0.7548 0.4915; 0.3327 0.9985 0.0023; 0.5009 0.2521 0.9995; 0.3363 0.9974 0.4852; 0.3299 0.1643 0.7342; 0.5053 0.4172 0.7381; 0.3385 0.6722 0.2421; 0.3310 0.4955 0.4855; 0.3335 0.6689 0.7465; 0.6693 0.9998 0.9930; 0.8319 0.4106 0.2455; 0.8344 0.7573 0.9901; 0.6697 0.6687 0.2437", "Ga": "0.1531 0.2529 0.5013; 0.1642 0.4133 0.7573; 0.9935 0.6719 0.2571; 0.6729 0.9995 0.5056; 0.8309 0.4112 0.7529; 0.6599 0.4964 0.0034; 0.8287 0.7519 0.5065; 0.6721 0.6689 0.7549", "N": "0.9976 0.0022 0.1938; 0.1652 0.2294 0.1947; 0.9902 0.1656 0.4426; 0.1444 0.4157 0.4443; 0.9993 0.0073 0.6942; 0.1468 0.2528 0.6968; 0.9993 0.1717 0.9456; 0.1821 0.4069 0.9625; 0.9948 0.5132 0.1881; 0.1578 0.7634 0.2142; 0.9845 0.6550 0.4548; 0.1480 0.9301 0.4437; 0.9978 0.5025 0.7064; 0.1535 0.7589 0.7049; 0.9992 0.6680 0.9329; 0.1534 0.9295 0.9415; 0.3363 0.0008 0.2235; 0.5019 0.2435 0.2122; 0.3354 0.1820 0.4560; 0.5190 0.4101 0.4556; 0.3336 0.9834 0.6988; 0.5163 0.2403 0.6923; 0.3250 0.1692 0.9430; 0.4949 0.4245 0.9453; 0.3475 0.4888 0.2090; 0.5045 0.7675 0.1890; 0.3465 0.6765 0.4554; 0.5182 0.9080 0.4459; 0.3214 0.4950 0.6926; 0.5140 0.7542 0.6935; 0.3399 0.6592 0.9668; 0.4994 0.9023 0.9370; 0.6696 0.0010 0.2049; 0.8334 0.2326 0.1927; 0.6712 0.1663 0.4477; 0.8328 0.4117 0.4567; 0.6702 0.9993 0.7054; 0.8337 0.2448 0.6941; 0.6767 0.1716 0.9382; 0.8197 0.4041 0.9519; 0.6539 0.4906 0.1991; 0.8412 0.7654 0.1986; 0.6671 0.6630 0.4525; 0.8391 0.9195 0.4482; 0.6816 0.5080 0.6921; 0.8370 0.7584 0.7060; 0.6572 0.6621 0.9541; 0.8488 0.9303 0.9371"}}, "run_times": ["one phase's search with PET-MAD, and its r²SCAN+rVV10 relaxations in our DFT code, 2 runs (96 atoms): 183 to 266 s each on 4 vCPUs (AMD EPYC).", "one phase's r²SCAN+rVV10 relaxations in our DFT code as a clamped film, with starts and steps from PET-MAD (96 atoms): 96 s on 8 vCPUs (AMD EPYC).", "one route's r²SCAN+rVV10 relaxations and elastic bands in our DFT code, with starts and steps from PET-MAD (96 atoms): 660 s on 8 vCPUs (Intel Xeon).", "r²SCAN+rVV10 single points in our DFT code, with a search for lower electronic states and Bader charges (96 atoms): 719 s on 8 vCPUs (AMD EPYC).", "the phases, bands and saddle relaxed again in r²SCAN, in our DFT code, with steps from PET-MAD (96 atoms): 1,235 s on 8 vCPUs (Intel Xeon).", "r²SCAN single points in our DFT code, with a search for lower electronic states (96 atoms): 289 s on 8 vCPUs (Intel Xeon).", "the phases, bands and saddle relaxed again in PBEsol, in our DFT code, with steps from PET-MAD (96 atoms): 597 s on 8 vCPUs (Intel Xeon).", "PBEsol single points in our DFT code, with a search for lower electronic states (96 atoms): 58 s on 8 vCPUs (Intel Xeon).", "the phases, bands and saddle relaxed again in LDA, in our DFT code, with steps from PET-MAD (96 atoms): 365 s on 8 vCPUs (AMD EPYC).", "LDA single points in our DFT code, with a search for lower electronic states (96 atoms): 46 s on 8 vCPUs (AMD EPYC).", "HSE06 single points in our DFT code, with a search for lower electronic states (96 atoms): 503 s on 16 vCPUs (AMD EPYC)."]}